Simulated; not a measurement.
{"subject": "Diffusion of W in place of Ti, with one Ti vacancy, along the Σ3 (112)[1-10] symmetric tilt boundary of TiN (rock salt)", "series": ["Vacancies, alone or with a guest, diffusing along the Σ3 (112)[1-10] symmetric tilt boundary of TiN (rock salt), in which the moving element changes", "Diffusion of W in place of Ti, with one Ti vacancy, along grain boundaries of TiN (rock salt), in which the boundary changes"], "method": "Plane-wave PAW r²SCAN, at a cutoff of 510 eV, with no spin–orbit coupling, zero-point energy, tunnelling or entropy. The periodic cell has 240 sites and one defect, 9.5 Å from its images. Its size is fixed, as are the atoms at its second boundary, 13.4 Å away. The perfect crystal's cell has 128 sites, and meshes that are about as dense. A learned potential proposed the defect's forms and the hops between them, some of several atoms at once, within about 4.5 Å of the boundary. An optimiser of ours then relaxed on r²SCAN's forces the forms that might be lowest, and the forms and saddles of the lowest routes, aiming at 0.03 eV/Å, on 4 k-points and with a Gaussian smearing of 0.25 eV. Those runs had no spin. It passed by those of the host's hops that the potential, corrected by the case's DFT results, put about 0.3 eV or more under their route's top. Hops in which atoms pass from site to site in a ring round the cell were left out. Each relaxed hop was traced from end to end, in steps that move no atom by more than about 1 Å, so a short one may have no points but its ends and its top. No frequencies were calculated. Each energy is a single point on 24 k-points, with a search for lower electronic states, extrapolated from a smearing of 0.15 eV. There the program solves a few k-points and interpolates to the rest, and the search's trials take a coarser mesh. The other methods are such single points on r²SCAN's deciding structures, on 24 k-points, scaled to their own volume of TiN: PBEsol (480 eV, lengths × 0.9931) and RPBE (480 eV, lengths × 1.01). Lengths, charges and moments are r²SCAN's. A route is a chain of hops that carries W on without end, at least partly along the named direction, and its migration barrier is its highest point over that defect's lowest form. A guest and its vacancy or extra atom travel together, within about half the cell's width, so routes on which they part are left out. Of the host's atoms only Ti was sent from site to site, so forms and routes with antisites weren't sought, though any that turned up count. They could raise or lower the barrier. Each migration barrier counts from the lowest state in its own cell, so where the boundary binds the mover it can have a higher one than the crystal and still carry more.", "known_errors": "In random cases without a gap, a second search, twice as hard and on another potential, changed the easiest direction's value by 0.03 eV on average (2% of the mean value), and by over 0.1 eV in 4 of 32, and the other direction's by 0.02 eV on average (1% of the mean value), and by over 0.1 eV in 3 of 32. In tests, mostly of metals' grain boundaries, a new search in a cell of about twice the area changed the easiest direction's value by 0.15 eV on average (8% of the mean value), and by over 0.1 eV in 7 of 12, and the other direction's by 0.13 eV on average (6% of the mean value), and by over 0.1 eV in 3 of 11. One ordered boundary or interface at 0 K isn't a real one, which is more disordered and has many routes.", "lab_check": "Too few measurements could be compared to pass or fail our migration barriers in conducting compounds. The mean error of r²SCAN was 1.56 eV for 3 loosely measured activation energies of guests in films of TiN (205% of their size, with all of ours too high). Such measurements disagree widely, and a film may have open gaps between its grains.", "clean_boundary": {"method": "r²SCAN", "crystal": "rock salt", "sigma": 3, "disorientation_deg": 60.0, "energy_J_m2": 2.389, "excess_volume_A": 0.42, "roomiest_hole_radius_A": 1.92, "roomiest_hole_radius_in_the_bulk_A": 1.83, "repeat_in_coincidence_cells": 1, "found_by": "A search of 555 trials on interatomic potentials, ranked by the learned PET-MAD, varied the grains' slide, the boundary's number of atoms and its repeat, at the crystal's composition. r²SCAN relaxed the lowest candidates, and this is the lowest of those that ended soundly, or the simplest that ties with it."}, "in_the_perfect_crystal": [{"defect": "W in place of Ti, with one Ti vacancy", "searched": {"PET-MAD": {"starts": 20, "forms": 4, "paths": 11}, "r²SCAN": {"forms": 2, "paths": 1}}, "forms": [{"form": "A", "W": {"neighbours_A": {"N": [2.07, 2.07, 2.14, 2.14, 2.18, 2.18]}, "next_atom_beyond_those_A": 2.9, "Voronoi_volume_A3": 9.7, "from_the_nearest_Ti_site_A": 0.09, "Bader_charge_e": 1.89}, "emptiest_Ti_site_before_it_was_emptied": {"neighbours_A": {"N": [2.12, 2.12, 2.12, 2.12, 2.12, 2.12]}, "next_atom_beyond_those_A": 2.99, "Voronoi_volume_A3": 9.5}, "nearest_atom_to_that_site_now_A": 2.14, "W_to_that_A": 2.9, "over_the_lowest_form_eV": {"r²SCAN": 0.0}}, {"form": "B", "W": {"neighbours_A": {"N": [2.13, 2.14, 2.14, 2.14, 2.14, 2.15]}, "next_atom_beyond_those_A": 2.9, "Voronoi_volume_A3": 9.8, "from_the_nearest_Ti_site_A": 0.09, "Bader_charge_e": 1.75}, "emptiest_Ti_site_before_it_was_emptied": {"neighbours_A": {"N": [2.12, 2.12, 2.12, 2.12, 2.12, 2.12]}, "next_atom_beyond_those_A": 2.99, "Voronoi_volume_A3": 9.5}, "nearest_atom_to_that_site_now_A": 2.17, "W_to_that_A": 4.32, "over_the_lowest_form_eV": {"r²SCAN": 0.07}}], "main_hops": [{"hop": 1, "between_forms": ["A", "A"], "atoms_that_move_A": [["W", 2.81]], "W_at_the_top": {"neighbours_A": {"N": [1.89, 1.89, 2.09, 2.09]}, "next_atom_beyond_those_A": 2.49, "Voronoi_volume_A3": 10.7, "Bader_charge_e": 1.84}, "top_over_its_two_ends_eV": {"r²SCAN": [4.42, 4.42]}, "top_over_the_lowest_form_eV": {"r²SCAN": 4.42}}], "lowest_route_in_any_direction": {"hops_in_a_repeat": 4, "repeat_A": 3.0, "highest_hop": 1, "migration_barrier_eV": {"r²SCAN": 4.42, "PBEsol": 4.69, "RPBE": 4.12}}}], "at_the_boundary": [{"defect": "W in place of Ti, with one Ti vacancy", "searched": {"PET-MAD": {"starts": 131, "forms": 138, "paths": 564}, "r²SCAN": {"forms": 13, "paths": 7, "further_tops_looked_at": 2}}, "forms": [{"form": "A", "W": {"height_A": 1.26, "neighbours_A": {"N": [1.99, 2.05, 2.1, 2.25, 2.26], "Ti": [2.49]}, "next_atom_beyond_those_A": 2.75, "Voronoi_volume_A3": 10.6, "from_the_nearest_Ti_site_A": 0.11, "Bader_charge_e": 1.21}, "emptiest_Ti_site_before_it_was_emptied": {"height_A": 1.25, "neighbours_A": {"N": [2.0, 2.05, 2.05, 2.2, 2.2], "Ti": [2.5]}, "next_atom_beyond_those_A": 2.86, "Voronoi_volume_A3": 10.4}, "nearest_atom_to_that_site_now_A": 2.0, "W_to_that_A": 2.98, "over_the_lowest_form_eV": {"r²SCAN": 0.0}}, {"form": "B", "W": {"height_A": 0.01, "neighbours_A": {"N": [2.15, 2.15, 2.15, 2.19, 2.27, 2.29]}, "next_atom_beyond_those_A": 2.88, "Voronoi_volume_A3": 11.3, "from_the_nearest_Ti_site_A": 0.02, "Bader_charge_e": 1.44}, "emptiest_Ti_site_before_it_was_emptied": {"height_A": 1.25, "neighbours_A": {"N": [2.0, 2.05, 2.05, 2.2, 2.2], "Ti": [2.5]}, "next_atom_beyond_those_A": 2.86, "Voronoi_volume_A3": 10.4}, "nearest_atom_to_that_site_now_A": 1.99, "W_to_that_A": 3.24, "over_the_lowest_form_eV": {"r²SCAN": 0.15}}, {"form": "C", "W": {"height_A": 1.28, "neighbours_A": {"N": [2.04, 2.08, 2.08, 2.2, 2.21]}, "next_atom_beyond_those_A": 2.54, "Voronoi_volume_A3": 10.9, "from_the_nearest_Ti_site_A": 0.04, "Bader_charge_e": 1.34}, "emptiest_Ti_site_before_it_was_emptied": {"height_A": 0.0, "neighbours_A": {"N": [2.17, 2.17, 2.17, 2.17, 2.34, 2.34]}, "next_atom_beyond_those_A": 2.91, "Voronoi_volume_A3": 11.7}, "nearest_atom_to_that_site_now_A": 1.65, "W_to_that_A": 3.29, "host_atoms_well_off_their_sites": 1, "over_the_lowest_form_eV": {"r²SCAN": 1.91}}], "main_hops": [{"hop": 1, "between_forms": ["one that isn't listed", "one that isn't listed"], "atoms_that_move_A": [["Ti", 2.94]], "Ti_at_the_top": {"height_A": 1.27, "neighbours_A": {"N": [1.86, 1.91]}, "next_atom_beyond_those_A": 2.18, "Voronoi_volume_A3": 12.0, "Bader_charge_e": 1.61}, "top_over_the_lowest_form_eV": {"r²SCAN": 2.82}}, {"hop": 2, "between_forms": ["A", "A"], "atoms_that_move_A": [["W", 2.96]], "W_at_the_top": {"height_A": 1.14, "neighbours_A": {"N": [1.89, 1.94]}, "next_atom_beyond_those_A": 2.37, "Voronoi_volume_A3": 12.3, "Bader_charge_e": 0.88}, "top_over_its_two_ends_eV": {"r²SCAN": [2.89, 2.89]}, "top_over_the_lowest_form_eV": {"r²SCAN": 2.89}}, {"hop": 3, "between_forms": ["C", "B"], "atoms_that_move_A": [["W", 3.27], ["Ti", 1.51]], "W_at_the_top": {"height_A": 0.81, "neighbours_A": {"N": [1.96, 2.08, 2.1, 2.16]}, "next_atom_beyond_those_A": 2.48, "Voronoi_volume_A3": 12.1, "Bader_charge_e": 1.22, "moment_muB": 0.29}, "top_over_its_two_ends_eV": {"r²SCAN": [3.38, 5.14]}, "top_over_the_lowest_form_eV": {"r²SCAN": 5.29}}], "lowest_route_along_[1-10]": {"hops_in_a_repeat": 5, "repeat_A": {"[1-10]": 2.99, "[11-1]": 0.0}, "highest_hop": 2, "migration_barrier_eV": {"r²SCAN": 2.89, "PBEsol": 3.26, "RPBE": 2.77}}, "lowest_route_along_[11-1]": {"hops_in_a_repeat": 17, "repeat_A": {"[1-10]": 0.0, "[11-1]": 7.33}, "highest_hop": 3, "migration_barrier_eV": {"r²SCAN": 5.29, "PBEsol": 5.58, "RPBE": 4.58}}}], "result": {"in the perfect crystal": {"migration_barrier_eV": {"r²SCAN": 4.42, "PBEsol": 4.69, "RPBE": 4.12}}, "along [1-10]": {"migration_barrier_eV": {"r²SCAN": 2.89, "PBEsol": 3.26, "RPBE": 2.77}}, "along [11-1]": {"migration_barrier_eV": {"r²SCAN": 5.29, "PBEsol": 5.58, "RPBE": 4.58}}, "segregation_energy_eV_negative_if_bound": {"r²SCAN": -1.5, "PBEsol": -1.4, "RPBE": -1.27}, "easiest_top_over_the_lowest_state_in_the_perfect_crystal_eV": {"r²SCAN": 1.39, "PBEsol": 1.86, "RPBE": 1.5}, "easiest_direction_less_the_perfect_crystal_eV": {"r²SCAN": -1.52, "PBEsol": -1.43, "RPBE": -1.34}, "agreement": "The methods agree on the sign. In r²SCAN, PBEsol and RPBE the migration barrier is lower along the boundary. They span 0.18 eV, or 12% of the largest.", "with_the_segregation_energy_counted": {"about": "That difference plus the segregation energy is the change in the activation energy of the flux that this defect carries, while it's dilute and in equilibrium with the perfect crystal. A strongly bound one soon fills its sites, and then gains less. Another defect may carry more.", "easiest_direction_less_the_perfect_crystal_eV": {"r²SCAN": -3.03, "PBEsol": -2.83, "RPBE": -2.62}, "agreement": "The methods agree on the sign. In r²SCAN, PBEsol and RPBE that flux has a lower activation energy along the boundary. They span 0.41 eV, or 14% of the largest."}, "log10_rates": {"about": "The common logarithm of (kT/h) exp(−E/kT), per second, with that migration barrier as E. The prefactor is assumed, and entropies and correlation are left out, so it may be off by a few powers of ten. It's for a defect that is already there.", "at_100_C": {"easiest direction": {"r²SCAN": -26.1, "PBEsol": -31.1, "RPBE": -24.5, "spread": 6.6}, "perfect crystal": {"r²SCAN": -46.8, "PBEsol": -50.5, "RPBE": -42.8, "spread": 7.7}}, "at_400_C": {"easiest direction": {"r²SCAN": -8.5, "PBEsol": -11.3, "RPBE": -7.6, "spread": 3.7}, "perfect crystal": {"r²SCAN": -19.9, "PBEsol": -22.0, "RPBE": -17.7, "spread": 4.3}}}}, "structures": {"of": "W in place of Ti, with one Ti vacancy, at the boundary, relaxed in r²SCAN", "cell_A": [[5.9852, 7.3304, 0.0], [-5.9852, 7.3304, 0.0], [0.0, 0.0, 26.7566]], "boundary_at_z_A": 13.38, "symbols": "N N N N N N N N N N N N N N N N N N N N Ti Ti Ti Ti Ti Ti Ti Ti Ti Ti Ti Ti Ti Ti Ti Ti Ti Ti Ti Ti N N N N N N N N N N N N N N N N N N N N N N N N N N N N N N N N N N N N N N N N N N N N N N N N N N N N N N N N N N N N N N N N N N N N N N N N N N N N N N N N N N N N N N N N N N N N N N N N N N N N Ti Ti Ti Ti Ti Ti Ti Ti Ti Ti Ti Ti Ti Ti Ti Ti Ti Ti Ti Ti Ti Ti Ti Ti Ti Ti Ti Ti Ti Ti Ti Ti Ti Ti Ti Ti Ti Ti Ti Ti Ti Ti Ti Ti Ti Ti Ti Ti Ti Ti Ti Ti Ti Ti Ti Ti Ti Ti Ti Ti Ti Ti Ti Ti Ti Ti Ti Ti Ti Ti Ti Ti Ti Ti Ti Ti Ti Ti Ti Ti Ti Ti Ti Ti Ti Ti Ti Ti Ti Ti Ti Ti Ti Ti Ti Ti Ti Ti W", "lowest_form_A": [[-2.24, 7.58, 0.0], [-0.75, 12.22, 1.2], [-2.24, 9.83, 1.9], [-2.24, 9.83, 24.85], [-0.75, 12.22, 25.56], [0.75, 0.25, 0.0], [2.24, 4.88, 1.2], [0.75, 2.5, 1.9], [0.75, 2.5, 24.85], [2.24, 4.88, 25.56], [0.75, 7.58, 0.0], [2.24, 12.22, 1.2], [0.75, 9.83, 1.9], [0.75, 9.83, 24.85], [2.24, 12.22, 25.56], [3.74, 7.58, 0.0], [5.24, 12.22, 1.2], [3.74, 9.83, 1.9], [3.74, 9.83, 24.85], [5.24, 12.22, 25.56], [-2.24, 11.2, 0.0], [-0.75, 8.59, 1.25], [-2.24, 13.46, 1.82], [-2.24, 13.46, 24.94], [-0.75, 8.59, 25.5], [0.75, 3.87, 0.0], [2.24, 1.26, 1.25], [0.75, 6.13, 1.82], [0.75, 6.13, 24.94], [2.24, 1.26, 25.5], [0.75, 11.2, 0.0], [2.24, 8.59, 1.25], [0.75, 13.46, 1.82], [0.75, 13.46, 24.94], [2.24, 8.59, 25.5], [3.74, 11.2, 0.0], [5.24, 8.59, 1.25], [3.74, 13.46, 1.82], [3.74, 13.46, 24.94], [5.24, 8.59, 25.5], [-0.75, 14.65, 2.8], [-2.24, 12.24, 3.66], [-0.75, 9.78, 4.55], [-2.24, 14.66, 5.41], [-0.75, 12.23, 6.25], [-2.24, 9.76, 7.16], [-0.74, 7.31, 8.01], [-2.25, 12.21, 8.86], [-0.74, 9.72, 9.72], [-2.22, 7.32, 10.61], [-0.72, 12.1, 11.49], [-2.22, 9.73, 12.17], [-0.72, 14.42, 13.34], [-2.26, 9.8, 14.57], [-0.74, 12.17, 15.28], [-2.25, 7.36, 16.16], [-0.75, 9.76, 17.01], [-2.26, 12.23, 17.91], [-0.75, 7.33, 18.75], [-2.25, 9.78, 19.6], [-0.75, 12.23, 20.51], [-2.25, 14.67, 21.34], [-0.75, 9.78, 22.2], [-2.25, 12.24, 23.1], [-0.75, 14.65, 23.96], [2.24, 7.31, 2.8], [0.75, 4.9, 3.66], [2.24, 2.45, 4.56], [0.75, 7.32, 5.42], [2.25, 4.89, 6.26], [0.75, 2.43, 7.16], [2.25, -0.01, 8.0], [0.76, 4.87, 8.88], [2.25, 2.4, 9.75], [0.75, -0.0, 10.59], [2.26, 4.77, 11.51], [0.74, 2.42, 12.19], [2.33, 7.18, 13.4], [0.74, 2.46, 14.57], [2.23, 4.86, 15.21], [0.74, 0.02, 16.17], [2.24, 2.44, 17.01], [0.74, 4.89, 17.88], [2.24, 0.01, 18.77], [0.75, 2.45, 19.6], [2.24, 4.9, 20.5], [0.75, 7.33, 21.34], [2.24, 2.46, 22.2], [0.75, 4.91, 23.1], [2.24, 7.32, 23.95], [2.24, 14.65, 2.8], [0.75, 12.24, 3.66], [2.25, 9.78, 4.55], [0.75, 14.66, 5.41], [2.24, 12.23, 6.24], [0.75, 9.76, 7.13], [2.24, 7.31, 8.01], [0.74, 12.21, 8.84], [2.23, 9.75, 9.7], [0.76, 7.35, 10.59], [2.25, 12.13, 11.48], [0.76, 9.73, 12.17], [2.22, 14.4, 13.37], [0.74, 9.8, 14.58], [2.24, 12.17, 15.28], [0.74, 7.31, 16.06], [2.24, 9.76, 17.01], [0.74, 12.22, 17.92], [2.24, 7.34, 18.75], [0.75, 9.77, 19.6], [2.24, 12.23, 20.5], [0.75, 14.67, 21.35], [2.24, 9.79, 22.2], [0.75, 12.24, 23.1], [2.24, 14.65, 23.96], [5.24, 14.65, 2.8], [3.74, 12.24, 3.66], [5.24, 9.78, 4.56], [3.74, 14.65, 5.41], [5.24, 12.22, 6.26], [3.74, 9.75, 7.15], [5.24, 7.32, 8.0], [3.75, 12.2, 8.85], [5.24, 9.75, 9.74], [3.73, 7.38, 10.57], [5.19, 12.11, 11.49], [3.71, 9.73, 12.17], [5.14, 14.54, 13.42], [3.75, 9.79, 14.57], [5.24, 12.19, 15.2], [3.74, 7.36, 16.16], [5.24, 9.77, 17.01], [3.75, 12.23, 17.91], [5.23, 7.34, 18.77], [3.74, 9.78, 19.61], [5.24, 12.23, 20.5], [3.74, 14.67, 21.34], [5.24, 9.79, 22.2], [3.74, 12.24, 23.1], [5.24, 14.65, 23.95], [-0.75, 11.01, 2.79], [-2.24, 8.56, 3.7], [-0.75, 13.46, 4.5], [-2.25, 11.0, 5.42], [-0.75, 8.55, 6.27], [-2.25, 13.42, 7.14], [-0.75, 10.99, 7.96], [-2.22, 8.5, 8.91], [-0.78, 13.42, 9.73], [-2.2, 10.91, 10.59], [-0.71, 8.4, 11.68], [-0.74, 10.79, 13.36], [-2.24, 13.39, 14.61], [-0.77, 8.55, 15.17], [-2.24, 10.99, 16.16], [-0.76, 13.45, 17.07], [-2.24, 8.54, 17.86], [-0.75, 11.0, 18.78], [-2.25, 13.43, 19.62], [-0.75, 8.57, 20.48], [-2.25, 11.0, 21.33], [-0.75, 13.46, 22.26], [-2.24, 8.56, 23.05], [-0.75, 11.01, 23.97], [2.24, 3.68, 2.79], [0.75, 1.22, 3.71], [2.24, 6.13, 4.5], [0.75, 3.66, 5.44], [2.25, 1.23, 6.28], [0.74, 6.09, 7.15], [2.24, 3.66, 8.01], [0.74, 1.2, 8.91], [2.21, 6.11, 9.83], [0.76, 3.73, 10.7], [2.25, 1.18, 11.57], [2.27, 3.46, 13.38], [0.71, 6.2, 14.32], [2.23, 1.23, 15.21], [0.74, 3.72, 16.1], [2.22, 6.12, 17.0], [0.75, 1.22, 17.86], [2.24, 3.68, 18.76], [0.74, 6.1, 19.6], [2.24, 1.24, 20.48], [0.75, 3.67, 21.33], [2.24, 6.13, 22.25], [0.75, 1.23, 23.06], [2.25, 3.68, 23.97], [2.25, 11.0, 2.78], [0.75, 8.55, 3.7], [2.25, 13.46, 4.5], [0.74, 10.98, 5.44], [2.24, 8.56, 6.26], [0.76, 13.43, 7.12], [2.25, 11.0, 7.96], [0.76, 8.59, 8.85], [2.26, 13.41, 9.7], [0.74, 10.95, 10.61], [2.22, 8.34, 11.72], [0.77, 13.39, 12.13], [2.24, 10.78, 13.36], [0.76, 13.42, 14.63], [2.26, 8.55, 15.2], [0.74, 11.0, 16.16], [2.24, 13.44, 17.08], [0.74, 8.55, 17.85], [2.24, 11.0, 18.77], [0.74, 13.44, 19.63], [2.24, 8.57, 20.48], [0.75, 11.0, 21.33], [2.25, 13.47, 22.26], [0.75, 8.56, 23.06], [2.24, 11.01, 23.97], [5.24, 11.0, 2.79], [3.74, 8.55, 3.7], [5.24, 13.46, 4.5], [3.75, 10.99, 5.44], [5.24, 8.56, 6.27], [3.74, 13.42, 7.13], [5.23, 10.99, 8.0], [3.72, 8.54, 8.88], [5.29, 13.42, 9.77], [3.71, 10.91, 10.59], [5.22, 8.48, 11.61], [3.78, 13.34, 12.13], [5.2, 10.79, 13.37], [3.72, 13.42, 14.62], [5.24, 8.56, 15.22], [3.73, 11.0, 16.15], [5.26, 13.45, 17.0], [3.74, 8.54, 17.86], [5.24, 11.01, 18.76], [3.74, 13.44, 19.62], [5.24, 8.57, 20.48], [3.74, 11.0, 21.33], [5.24, 13.46, 22.25], [3.74, 8.56, 23.05], [5.24, 11.01, 23.97], [-2.26, 13.29, 12.12]], "top_of_the_easiest_route_A": [[-2.24, 7.58, 0.0], [-0.75, 12.22, 1.2], [-2.24, 9.83, 1.9], [-2.24, 9.83, 24.85], [-0.75, 12.22, 25.56], [0.75, 0.25, 0.0], [2.24, 4.88, 1.2], [0.75, 2.5, 1.9], [0.75, 2.5, 24.85], [2.24, 4.88, 25.56], [0.75, 7.58, 0.0], [2.24, 12.22, 1.2], [0.75, 9.83, 1.9], [0.75, 9.83, 24.85], [2.24, 12.22, 25.56], [3.74, 7.58, 0.0], [5.24, 12.22, 1.2], [3.74, 9.83, 1.9], [3.74, 9.83, 24.85], [5.24, 12.22, 25.56], [-2.24, 11.2, 0.0], [-0.75, 8.59, 1.25], [-2.24, 13.46, 1.82], [-2.24, 13.46, 24.94], [-0.75, 8.59, 25.5], [0.75, 3.87, 0.0], [2.24, 1.26, 1.25], [0.75, 6.13, 1.82], [0.75, 6.13, 24.94], [2.24, 1.26, 25.5], [0.75, 11.2, 0.0], [2.24, 8.59, 1.25], [0.75, 13.46, 1.82], [0.75, 13.46, 24.94], [2.24, 8.59, 25.5], [3.74, 11.2, 0.0], [5.24, 8.59, 1.25], [3.74, 13.46, 1.82], [3.74, 13.46, 24.94], [5.24, 8.59, 25.5], [-0.75, 14.64, 2.8], [-2.25, 12.22, 3.65], [-0.75, 9.76, 4.55], [-2.24, 14.63, 5.4], [-0.74, 12.2, 6.24], [-2.24, 9.72, 7.15], [-0.74, 7.27, 8.01], [-2.24, 12.15, 8.84], [-0.72, 9.7, 9.7], [-2.21, 7.29, 10.62], [-0.69, 12.07, 11.45], [-2.2, 9.7, 12.18], [-0.61, 14.57, 13.46], [-2.26, 9.86, 14.57], [-0.75, 12.24, 15.24], [-2.25, 7.41, 16.18], [-0.76, 9.82, 17.02], [-2.25, 12.27, 17.9], [-0.74, 7.38, 18.76], [-2.25, 9.81, 19.61], [-0.75, 12.26, 20.51], [-2.24, 14.69, 21.35], [-0.75, 9.81, 22.2], [-2.24, 12.26, 23.1], [-0.75, 14.66, 23.96], [2.24, 7.31, 2.8], [0.75, 4.89, 3.65], [2.24, 2.43, 4.55], [0.74, 7.3, 5.4], [2.24, 4.86, 6.26], [0.74, 2.39, 7.15], [2.24, -0.04, 8.0], [0.74, 4.82, 8.84], [2.24, 2.33, 9.72], [0.72, -0.04, 10.62], [2.24, 4.51, 11.3], [0.7, 2.38, 12.18], [2.24, 7.49, 13.64], [0.76, 2.52, 14.57], [2.24, 4.93, 15.29], [0.75, 0.08, 16.18], [2.24, 2.49, 17.01], [0.75, 4.94, 17.9], [2.24, 0.05, 18.77], [0.75, 2.48, 19.61], [2.24, 4.93, 20.5], [0.75, 7.36, 21.35], [2.24, 2.48, 22.2], [0.75, 4.93, 23.1], [2.24, 7.33, 23.96], [2.24, 14.64, 2.8], [0.75, 12.22, 3.66], [2.24, 9.76, 4.56], [0.75, 14.63, 5.41], [2.24, 12.19, 6.25], [0.75, 9.73, 7.13], [2.24, 7.28, 7.97], [0.74, 12.18, 8.84], [2.24, 9.71, 9.7], [0.81, 7.23, 10.69], [2.24, 12.12, 11.48], [0.75, 9.75, 12.18], [2.24, 14.4, 13.35], [0.74, 9.86, 14.6], [2.24, 12.22, 15.3], [0.73, 7.39, 16.14], [2.24, 9.83, 17.05], [0.74, 12.27, 17.92], [2.24, 7.37, 18.75], [0.74, 9.81, 19.61], [2.24, 12.27, 20.52], [0.75, 14.69, 21.35], [2.24, 9.81, 22.2], [0.75, 12.26, 23.1], [2.24, 14.66, 23.96], [5.24, 14.64, 2.8], [3.74, 12.22, 3.66], [5.24, 9.76, 4.55], [3.74, 14.63, 5.41], [5.23, 12.2, 6.24], [3.74, 9.73, 7.13], [5.22, 7.27, 8.01], [3.75, 12.18, 8.84], [5.21, 9.7, 9.7], [3.68, 7.23, 10.69], [5.17, 12.07, 11.45], [3.74, 9.75, 12.18], [5.1, 14.57, 13.46], [3.75, 9.86, 14.6], [5.24, 12.24, 15.24], [3.75, 7.39, 16.14], [5.25, 9.82, 17.02], [3.75, 12.27, 17.92], [5.23, 7.38, 18.76], [3.74, 9.81, 19.61], [5.24, 12.26, 20.51], [3.74, 14.69, 21.35], [5.24, 9.81, 22.2], [3.74, 12.26, 23.1], [5.24, 14.66, 23.96], [-0.75, 11.0, 2.78], [-2.25, 8.54, 3.7], [-0.75, 13.44, 4.5], [-2.25, 10.96, 5.41], [-0.74, 8.53, 6.28], [-2.23, 13.38, 7.13], [-0.76, 10.97, 7.96], [-2.22, 8.46, 8.91], [-0.81, 13.4, 9.78], [-2.14, 10.91, 10.62], [-0.71, 8.35, 11.77], [-0.71, 10.81, 13.33], [-2.19, 13.52, 14.41], [-0.77, 8.61, 15.19], [-2.24, 11.09, 16.11], [-0.78, 13.5, 17.04], [-2.24, 8.59, 17.87], [-0.75, 11.04, 18.77], [-2.25, 13.47, 19.62], [-0.75, 8.6, 20.49], [-2.25, 11.03, 21.34], [-0.75, 13.48, 22.26], [-2.24, 8.58, 23.06], [-0.75, 11.01, 23.97], [2.24, 3.67, 2.78], [0.75, 1.21, 3.7], [2.24, 6.11, 4.49], [0.76, 3.63, 5.41], [2.24, 1.2, 6.28], [0.73, 6.05, 7.13], [2.24, 3.58, 7.99], [0.72, 1.13, 8.91], [2.24, 6.0, 9.61], [0.64, 3.58, 10.62], [2.24, 1.14, 11.59], [2.24, 3.51, 13.34], [0.7, 6.19, 14.41], [2.24, 1.3, 15.23], [0.74, 3.76, 16.11], [2.24, 6.17, 17.01], [0.74, 1.26, 17.87], [2.24, 3.72, 18.76], [0.75, 6.14, 19.62], [2.24, 1.27, 20.48], [0.75, 3.7, 21.34], [2.24, 6.16, 22.26], [0.75, 1.25, 23.06], [2.25, 3.68, 23.97], [2.24, 11.0, 2.78], [0.74, 8.54, 3.69], [2.25, 13.44, 4.48], [0.74, 10.97, 5.42], [2.24, 8.5, 6.26], [0.75, 13.39, 7.14], [2.24, 10.92, 7.97], [0.75, 8.51, 8.88], [2.24, 13.38, 9.7], [0.78, 10.93, 10.56], [2.24, 8.64, 11.46], [0.73, 13.32, 12.14], [2.24, 10.79, 13.4], [0.77, 13.47, 14.63], [2.24, 8.56, 15.24], [0.75, 11.06, 16.17], [2.24, 13.49, 17.09], [0.75, 8.61, 17.89], [2.24, 11.05, 18.79], [0.74, 13.47, 19.63], [2.24, 8.59, 20.48], [0.74, 11.02, 21.33], [2.24, 13.48, 22.26], [0.75, 8.58, 23.06], [2.24, 11.01, 23.97], [5.24, 11.0, 2.78], [3.74, 8.54, 3.69], [5.24, 13.44, 4.5], [3.74, 10.97, 5.42], [5.23, 8.53, 6.28], [3.73, 13.39, 7.14], [5.25, 10.97, 7.96], [3.73, 8.51, 8.88], [5.3, 13.4, 9.78], [3.71, 10.93, 10.56], [5.2, 8.35, 11.77], [3.76, 13.32, 12.14], [5.2, 10.81, 13.33], [3.72, 13.47, 14.63], [5.26, 8.6, 15.19], [3.74, 11.06, 16.17], [5.26, 13.5, 17.04], [3.74, 8.61, 17.89], [5.24, 11.05, 18.77], [3.74, 13.47, 19.63], [5.24, 8.6, 20.49], [3.75, 11.02, 21.33], [5.24, 13.48, 22.26], [3.74, 8.58, 23.06], [5.24, 11.01, 23.97], [-3.74, 13.48, 12.23]]}, "run_times": ["search for forms and paths on the learned potential PET-MAD (239 atoms): 5,176 s on 16 vCPUs (Intel Xeon).", "r²SCAN relaxations of forms, paths and saddles in the DFT code, 9 runs (239 atoms): 17 to 159 s each on one H100.", "force constants on the learned potential PET-MAD, from which DFT's optimiser starts, 7 runs (239 atoms): 93 to 279 s each on 8 vCPUs (AMD EPYC, Intel Xeon).", "search for forms and paths on the learned potential PET-MAD, 8 runs (127 to 239 atoms): 3 to 466 s each on 8 vCPUs (AMD EPYC, Intel Xeon).", "r²SCAN single point, with a search for lower electronic states, in the DFT code, 9 runs (127 to 239 atoms): 32 to 117 s each on one H100.", "PBEsol stresses of the perfect crystal, for its lattice, in the DFT code (2 atoms): 5 s on 16 vCPUs (AMD EPYC).", "PBEsol single point, with a search for lower electronic states, in the DFT code, 5 runs (127 to 239 atoms): 21 to 47 s each on one H100.", "RPBE stresses of the perfect crystal, for its lattice, in the DFT code (2 atoms): 5 s on 16 vCPUs (AMD EPYC).", "RPBE single point, with a search for lower electronic states, in the DFT code, 5 runs (127 to 239 atoms): 22 to 57 s each on one H100.", "r²SCAN single point, with a search for lower electronic states, in the DFT code, in which at least one calculation stopped for want of memory (240 atoms): 1,612 s on 16 vCPUs (AMD EPYC).", "r²SCAN single point, with a search for lower electronic states, in the DFT code (240 atoms): 59 s on one H200.", "PBEsol single point, with a search for lower electronic states, in the DFT code, 2 runs (128 to 240 atoms): 151 to 1,224 s each on 16 vCPUs (AMD EPYC).", "RPBE single point, with a search for lower electronic states, in the DFT code, 2 runs (128 to 240 atoms): 141 to 1,173 s each on 16 vCPUs (AMD EPYC).", "r²SCAN relaxations of forms, paths and saddles in the DFT code, 3 runs (127 atoms): 694 to 943 s each on 8 vCPUs (AMD EPYC 9755).", "r²SCAN single point, with a search for lower electronic states, in the DFT code (128 atoms): 316 s on 16 vCPUs (AMD EPYC)."]}